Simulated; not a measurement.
{"material": "amorphous Sc₀.₈Si₀.₂O₀.₉₇N₀.₄₂ on GaN", "family": "amorphous insulators on GaN and silicon carbide", "design": {"channel": "GaN", "host": "Sc", "guest": "Si", "share": 0.2, "nitrogen": 0.3}, "what": "one periodic stack of amorphous Sc₀.₈Si₀.₂O₀.₉₇N₀.₄₂ and GaN(0001), with two interfaces", "formula": "Ga120Sc40H18N144O53Si10", "method": "Quenched from the melt with the learned potential PET-MAD, and partly relaxed in r²SCAN with the channel's inner planes held. The barriers use this stack's line-up, HSE06 edges for the channel, and dielectric-dependent PBE0 edges for the vibrating glass. The channel is two mirrored halves, whose backs are capped with hydrogen and face each other across a gap.", "check_against_measurements": {"summary": "Barriers for holes were compared with 18 photoemission values from three groups, mostly of simple oxides on GaN. A change of insulator within one group's values was 0.63 eV off, against 1.03 eV for predicting no change, but among the metal oxides alone it was hardly better than predicting no change. Barriers for electrons failed the same check (1.6 eV off, no better than no change), and oxynitrides, the interface's own dipole and the other properties are unchecked.", "properties": {"barrier for holes": {"bar": "missed, with an error in a change of 0.63 eV, where 0.5 was allowed and predicting no change gives 1.03", "least_change_taken_as_resolved": "0.65 eV"}}, "failed": {"barrier for electrons": "an error in a change of 1.63 eV, against a bar of 0.50 and 1.60 for predicting no change"}}, "known_limit": "Against 12 measured cases on GaN and SiC, ten of this method's conduction edges were within about 0.8 eV, as often high as low. MgO's was about 3 eV too low, and that of an oxide of Al and Ti 1.5 eV too high. So a change in the barrier for electrons between insulators was no better than predicting none.", "caveats": ["By our own rule, a cell is partly crystallised if its cations' strongest Bragg peak is over half a perfect crystal's. Glassy ones have 0.15 to 0.4 of it, and some lie between.", "The hybrid's gaps of these glasses can miss those of real films by about 2 eV either way. Silica's is 9.9 eV against a measured 8.9 (Afanas'ev and Stesmans, 2000), and MgO's barriers on GaN are 2.3 eV for holes and 0.1 for electrons, against a measured 1.2 and 2.8 (Supardan and colleagues, 2019)."], "quench_ps": 13.8, "partly_crystallised": false, "strongest_bragg_peak_of_the_cations": 0.239, "barriers_ev": {"electrons": 1.752, "holes": -0.187}, "r2scan_gap_at_one_k_point_ev": 1.124, "largest_force_left_ev_angstrom": 0.069, "structure_from_learned_potential": {"lattice_angstrom": [[9.567, 5.524, 0.0], [-9.567, 5.524, 0.0], [0.0, 0.0, 46.7]], "sites_fractional": [["Ga", 0.0032, 0.4986, 0.5988], ["Ga", 0.1665, 0.8302, 0.6015], ["Ga", 0.9969, 0.9906, 0.6031], ["Ga", 0.1642, 0.3279, 0.6022], ["Ga", 0.3388, 0.667, 0.5993], ["Ga", 0.3359, 0.1672, 0.5937], ["Ga", 0.5016, 0.4996, 0.6051], ["Ga", 0.6687, 0.8345, 0.6009], ["Ga", 0.5021, 0.9997, 0.6038], ["Ga", 0.6713, 0.3331, 0.6006], ["Ga", 0.8307, 0.6614, 0.6008], ["Ga", 0.8333, 0.1644, 0.5984], ["N", 0.1717, 0.6692, 0.5865], ["N", 0.3344, 0.998, 0.588], ["N", 0.1652, 0.1615, 0.5877], ["N", 0.3333, 0.4944, 0.5888], ["N", 0.5031, 0.8373, 0.5868], ["N", 0.5035, 0.3344, 0.5872], ["N", 0.6631, 0.6647, 0.5875], ["N", 0.8369, 0.9986, 0.587], ["N", 0.6645, 0.1641, 0.5872], ["N", 0.8349, 0.4965, 0.586], ["N", 0.0001, 0.8288, 0.5873], ["N", 0.0021, 0.3286, 0.5854], ["Ga", 0.1673, 0.6671, 0.5449], ["Ga", 0.3336, 0.9976, 0.5449], ["Ga", 0.1642, 0.166, 0.5449], ["Ga", 0.3336, 0.4987, 0.5461], ["Ga", 0.5011, 0.8345, 0.5453], ["Ga", 0.5024, 0.336, 0.5448], ["Ga", 0.6658, 0.6664, 0.5459], ["Ga", 0.8337, 0.9993, 0.5453], ["Ga", 0.6659, 0.1661, 0.5453], ["Ga", 0.8338, 0.4999, 0.5448], ["Ga", 0.9999, 0.8327, 0.5456], ["Ga", 0.0006, 0.3329, 0.5445], ["N", 0.0, 0.5, 0.5315], ["N", 0.1667, 0.8333, 0.5315], ["N", 0.0, 0.0, 0.5315], ["N", 0.1667, 0.3333, 0.5315], ["N", 0.3333, 0.6667, 0.5315], ["N", 0.3333, 0.1667, 0.5315], ["N", 0.5, 0.5, 0.5315], ["N", 0.6667, 0.8333, 0.5315], ["N", 0.5, 0.0, 0.5315], ["N", 0.6667, 0.3333, 0.5315], ["N", 0.8333, 0.6667, 0.5315], ["N", 0.8333, 0.1667, 0.5315], ["Ga", 0.0, 0.5, 0.4896], ["Ga", 0.1667, 0.8333, 0.4896], ["Ga", 0.0, 0.0, 0.4896], ["Ga", 0.1667, 0.3333, 0.4896], ["Ga", 0.3333, 0.6667, 0.4896], ["Ga", 0.3333, 0.1667, 0.4896], ["Ga", 0.5, 0.5, 0.4896], ["Ga", 0.6667, 0.8333, 0.4896], ["Ga", 0.5, 0.0, 0.4896], ["Ga", 0.6667, 0.3333, 0.4896], ["Ga", 0.8333, 0.6667, 0.4896], ["Ga", 0.8333, 0.1667, 0.4896], ["N", 0.1667, 0.6667, 0.4759], ["N", 0.3333, 1.0, 0.4759], ["N", 0.1667, 0.1667, 0.4759], ["N", 0.3333, 0.5, 0.4759], ["N", 0.5, 0.8333, 0.4759], ["N", 0.5, 0.3333, 0.4759], ["N", 0.6667, 0.6667, 0.4759], ["N", 0.8333, 1.0, 0.4759], ["N", 0.6667, 0.1667, 0.4759], ["N", 0.8333, 0.5, 0.4759], ["N", 0.0, 0.8333, 0.4759], ["N", 1.0, 0.3333, 0.4759], ["Ga", 0.1667, 0.6667, 0.434], ["Ga", 0.3333, 1.0, 0.434], ["Ga", 0.1667, 0.1667, 0.434], ["Ga", 0.3333, 0.5, 0.434], ["Ga", 0.5, 0.8333, 0.434], ["Ga", 0.5, 0.3333, 0.434], ["Ga", 0.6667, 0.6667, 0.434], ["Ga", 0.8333, 1.0, 0.434], ["Ga", 0.6667, 0.1667, 0.434], ["Ga", 0.8333, 0.5, 0.434], ["Ga", 0.0, 0.8333, 0.434], ["Ga", 1.0, 0.3333, 0.434], ["N", 0.0, 0.5, 0.4203], ["N", 0.1667, 0.8333, 0.4203], ["N", 0.0, 0.0, 0.4203], ["N", 0.1667, 0.3333, 0.4203], ["N", 0.3333, 0.6667, 0.4203], ["N", 0.3333, 0.1667, 0.4203], ["N", 0.5, 0.5, 0.4203], ["N", 0.6667, 0.8333, 0.4203], ["N", 0.5, 0.0, 0.4203], ["N", 0.6667, 0.3333, 0.4203], ["N", 0.8333, 0.6667, 0.4203], ["N", 0.8333, 0.1667, 0.4203], ["Ga", 0.0, 0.5, 0.3783], ["Ga", 0.1667, 0.8333, 0.3783], ["Ga", 0.0, 0.0, 0.3783], ["Ga", 0.1667, 0.3333, 0.3783], ["Ga", 0.3333, 0.6667, 0.3783], ["Ga", 0.3333, 0.1667, 0.3783], ["Ga", 0.5, 0.5, 0.3783], ["Ga", 0.6667, 0.8333, 0.3783], ["Ga", 0.5, 0.0, 0.3783], ["Ga", 0.6667, 0.3333, 0.3783], ["Ga", 0.8333, 0.6667, 0.3783], ["Ga", 0.8333, 0.1667, 0.3783], ["N", 0.1667, 0.6667, 0.3646], ["N", 0.3333, 1.0, 0.3646], ["N", 0.1667, 0.1667, 0.3646], ["N", 0.3333, 0.5, 0.3646], ["N", 0.5, 0.8333, 0.3646], ["N", 0.5, 0.3333, 0.3646], ["N", 0.6667, 0.6667, 0.3646], ["N", 0.8333, 1.0, 0.3646], ["N", 0.6667, 0.1667, 0.3646], ["N", 0.8333, 0.5, 0.3646], ["N", 0.0, 0.8333, 0.3646], ["N", 1.0, 0.3333, 0.3646], ["H", 0.3333, 1.0, 0.3428], ["H", 0.1667, 0.1667, 0.3428], ["H", 0.3333, 0.5, 0.3428], ["H", 0.5, 0.8333, 0.3428], ["H", 0.6667, 0.6667, 0.3428], ["H", 0.6667, 0.1667, 0.3428], ["H", 0.8333, 0.5, 0.3428], ["H", 0.0, 0.8333, 0.3428], ["H", 1.0, 0.3333, 0.3428], ["Ga", 0.9995, 0.5072, 0.9979], ["Ga", 0.1672, 0.8369, 0.9993], ["Ga", 0.9951, 0.9999, 0.0004], ["Ga", 0.164, 0.3337, 0.008], ["Ga", 0.3296, 0.6724, 0.9991], ["Ga", 0.333, 0.1684, 0.9975], ["Ga", 0.5014, 0.5021, 0.0078], ["Ga", 0.6664, 0.8385, 0.9992], ["Ga", 0.5001, 0.0045, 0.0002], ["Ga", 0.6655, 0.3374, 0.9975], ["Ga", 0.8346, 0.6686, 0.0013], ["Ga", 0.8304, 0.1713, 0.001], ["N", 0.1659, 0.6698, 0.0142], ["N", 0.3336, 0.0051, 0.0136], ["N", 0.166, 0.167, 0.0132], ["N", 0.3327, 0.5037, 0.013], ["N", 0.4985, 0.8351, 0.0134], ["N", 0.4966, 0.3333, 0.0139], ["N", 0.6662, 0.6716, 0.0137], ["N", 0.8312, 0.0039, 0.0141], ["N", 0.6654, 0.1714, 0.0138], ["N", 0.8314, 0.5002, 0.0141], ["N", 0.0002, 0.837, 0.0144], ["N", 0.9992, 0.3376, 0.014], ["Ga", 0.166, 0.6671, 0.0554], ["Ga", 0.3333, 0.0001, 0.0552], ["Ga", 0.167, 0.1641, 0.0562], ["Ga", 0.3335, 0.5025, 0.0573], ["Ga", 0.5, 0.8341, 0.0553], ["Ga", 0.5001, 0.3306, 0.0561], ["Ga", 0.6693, 0.6698, 0.0565], ["Ga", 0.8331, 0.0005, 0.0557], ["Ga", 0.666, 0.1673, 0.0555], ["Ga", 0.833, 0.4993, 0.0553], ["Ga", 0.0009, 0.8337, 0.0557], ["Ga", 0.9974, 0.3342, 0.0565], ["N", 0.0, 0.5, 0.0693], ["N", 0.1667, 0.8333, 0.0693], ["N", 0.0, 0.0, 0.0693], ["N", 0.1667, 0.3333, 0.0693], ["N", 0.3333, 0.6667, 0.0693], ["N", 0.3333, 0.1667, 0.0693], ["N", 0.5, 0.5, 0.0693], ["N", 0.6667, 0.8333, 0.0693], ["N", 0.5, 0.0, 0.0693], ["N", 0.6667, 0.3333, 0.0693], ["N", 0.8333, 0.6667, 0.0693], ["N", 0.8333, 0.1667, 0.0693], ["Ga", 0.0, 0.5, 0.1112], ["Ga", 0.1667, 0.8333, 0.1112], ["Ga", 0.0, 0.0, 0.1112], ["Ga", 0.1667, 0.3333, 0.1112], ["Ga", 0.3333, 0.6667, 0.1112], ["Ga", 0.3333, 0.1667, 0.1112], ["Ga", 0.5, 0.5, 0.1112], ["Ga", 0.6667, 0.8333, 0.1112], ["Ga", 0.5, 0.0, 0.1112], ["Ga", 0.6667, 0.3333, 0.1112], ["Ga", 0.8333, 0.6667, 0.1112], ["Ga", 0.8333, 0.1667, 0.1112], ["N", 0.1667, 0.6667, 0.1249], ["N", 0.3333, 1.0, 0.1249], ["N", 0.1667, 0.1667, 0.1249], ["N", 0.3333, 0.5, 0.1249], ["N", 0.5, 0.8333, 0.1249], ["N", 0.5, 0.3333, 0.1249], ["N", 0.6667, 0.6667, 0.1249], ["N", 0.8333, 1.0, 0.1249], ["N", 0.6667, 0.1667, 0.1249], ["N", 0.8333, 0.5, 0.1249], ["N", 0.0, 0.8333, 0.1249], ["N", 1.0, 0.3333, 0.1249], ["Ga", 0.1667, 0.6667, 0.1668], ["Ga", 0.3333, 1.0, 0.1668], ["Ga", 0.1667, 0.1667, 0.1668], ["Ga", 0.3333, 0.5, 0.1668], ["Ga", 0.5, 0.8333, 0.1668], ["Ga", 0.5, 0.3333, 0.1668], ["Ga", 0.6667, 0.6667, 0.1668], ["Ga", 0.8333, 1.0, 0.1668], ["Ga", 0.6667, 0.1667, 0.1668], ["Ga", 0.8333, 0.5, 0.1668], ["Ga", 0.0, 0.8333, 0.1668], ["Ga", 1.0, 0.3333, 0.1668], ["N", 0.0, 0.5, 0.1805], ["N", 0.1667, 0.8333, 0.1805], ["N", 0.0, 0.0, 0.1805], ["N", 0.1667, 0.3333, 0.1805], ["N", 0.3333, 0.6667, 0.1805], ["N", 0.3333, 0.1667, 0.1805], ["N", 0.5, 0.5, 0.1805], ["N", 0.6667, 0.8333, 0.1805], ["N", 0.5, 0.0, 0.1805], ["N", 0.6667, 0.3333, 0.1805], ["N", 0.8333, 0.6667, 0.1805], ["N", 0.8333, 0.1667, 0.1805], ["Ga", 0.0, 0.5, 0.2225], ["Ga", 0.1667, 0.8333, 0.2225], ["Ga", 0.0, 0.0, 0.2225], ["Ga", 0.1667, 0.3333, 0.2225], ["Ga", 0.3333, 0.6667, 0.2225], ["Ga", 0.3333, 0.1667, 0.2225], ["Ga", 0.5, 0.5, 0.2225], ["Ga", 0.6667, 0.8333, 0.2225], ["Ga", 0.5, 0.0, 0.2225], ["Ga", 0.6667, 0.3333, 0.2225], ["Ga", 0.8333, 0.6667, 0.2225], ["Ga", 0.8333, 0.1667, 0.2225], ["N", 0.1667, 0.6667, 0.2362], ["N", 0.3333, 1.0, 0.2362], ["N", 0.1667, 0.1667, 0.2362], ["N", 0.3333, 0.5, 0.2362], ["N", 0.5, 0.8333, 0.2362], ["N", 0.5, 0.3333, 0.2362], ["N", 0.6667, 0.6667, 0.2362], ["N", 0.8333, 1.0, 0.2362], ["N", 0.6667, 0.1667, 0.2362], ["N", 0.8333, 0.5, 0.2362], ["N", 0.0, 0.8333, 0.2362], ["N", 1.0, 0.3333, 0.2362], ["H", 0.3333, 1.0, 0.258], ["H", 0.1667, 0.1667, 0.258], ["H", 0.3333, 0.5, 0.258], ["H", 0.5, 0.8333, 0.258], ["H", 0.6667, 0.6667, 0.258], ["H", 0.6667, 0.1667, 0.258], ["H", 0.8333, 0.5, 0.258], ["H", 0.0, 0.8333, 0.258], ["H", 1.0, 0.3333, 0.258], ["Sc", 0.1283, 0.1554, 0.8887], ["Sc", 0.9549, 0.5772, 0.7784], ["O", 0.0678, 0.775, 0.8559], ["O", 0.7947, 0.3788, 0.7706], ["O", 0.3098, 0.3466, 0.907], ["N", 0.995, 0.9748, 0.6437], ["N", 0.7942, 0.8381, 0.8008], ["O", 0.5044, 0.487, 0.7675], ["O", 0.4926, 0.1679, 0.9128], ["O", 0.0727, 0.9417, 0.9016], ["Sc", 0.7963, 0.3444, 0.8194], ["Sc", 0.2355, 0.1846, 0.8233], ["O", 0.5059, 0.5523, 0.8586], ["Sc", 0.9983, 0.3512, 0.934], ["N", 0.9413, 0.2574, 0.7353], ["O", 0.1184, 0.6698, 0.7406], ["Sc", 0.1669, 0.6785, 0.9358], ["N", 0.1718, 0.8463, 0.9592], ["O", 0.6703, 0.3429, 0.6416], ["O", 0.0727, 0.5124, 0.7984], ["Si", 0.9948, 0.3296, 0.6489], ["Sc", 0.3276, 0.5181, 0.89], ["N", 0.5008, 0.7196, 0.9], ["N", 0.9756, 0.6723, 0.9095], ["O", 0.5901, 0.2269, 0.8138], ["O", 0.0491, 0.6375, 0.6901], ["N", 0.0143, 0.1506, 0.8503], ["Sc", 0.7758, 0.1968, 0.7633], ["O", 0.9813, 0.996, 0.7552], ["O", 0.6677, 0.8544, 0.9599], ["N", 0.0075, 0.5105, 0.9584], ["Sc", 0.5971, 0.3881, 0.79], ["O", 0.8617, 0.8021, 0.6928], ["O", 0.5641, 0.0641, 0.7646], ["O", 0.7665, 0.7223, 0.7506], ["O", 0.4987, 0.1308, 0.695], ["O", 0.2486, 0.9782, 0.7519], ["Sc", 0.2599, 0.9534, 0.8539], ["N", 0.1265, 0.2862, 0.6441], ["N", 0.5121, 0.4727, 0.6451], ["Si", 0.1723, 0.765, 0.7104], ["Sc", 0.977, 0.7701, 0.6637], ["O", 0.3355, 0.175, 0.9582], ["O", 0.2146, 0.4914, 0.7468], ["N", 0.4599, 0.4874, 0.7116], ["O", 0.6748, 0.8679, 0.6399], ["Sc", 0.0605, 0.3394, 0.827], ["O", 0.6731, 0.025, 0.9114], ["O", 0.836, 0.1842, 0.9608], ["Sc", 0.812, 0.9254, 0.6724], ["O", 0.8487, 0.188, 0.8022], ["O", 0.2625, 0.1277, 0.8625], ["N", 0.7893, 0.5311, 0.8115], ["Sc", 0.1915, 0.6451, 0.659], ["N", 0.0073, 0.1097, 0.6925], ["Si", 0.4283, 0.3759, 0.7393], ["Si", 0.9799, 0.7879, 0.884], ["N", 0.5016, 0.0136, 0.6447], ["Sc", 0.9787, 0.511, 0.8825], ["Sc", 0.811, 0.5141, 0.9376], ["Sc", 0.4646, 0.0227, 0.8059], ["O", 0.3681, 0.6876, 0.6388], ["O", 0.5203, 0.2959, 0.7477], ["Sc", 0.5089, 0.8376, 0.6635], ["O", 0.4642, 0.73, 0.7563], ["O", 0.1516, 0.8988, 0.7007], ["O", 0.7016, 0.4973, 0.6883], ["Sc", 0.1216, 0.0454, 0.7236], ["Si", 0.0981, 0.1295, 0.6605], ["N", 0.9152, 0.3573, 0.8536], ["Sc", 0.2772, 0.6363, 0.7796], ["Si", 0.6744, 0.4911, 0.654], ["N", 0.8153, 0.635, 0.64], ["O", 0.589, 0.7626, 0.6947], ["Si", 0.4055, 0.4956, 0.8312], ["O", 0.254, 0.4452, 0.8475], ["N", 0.6499, 0.3411, 0.958], ["Sc", 0.8762, 0.7295, 0.8267], ["Sc", 0.8428, 0.0205, 0.8248], ["O", 0.6429, 0.508, 0.9143], ["O", 0.3504, 0.858, 0.9117], ["Sc", 0.6454, 0.6523, 0.8886], ["Sc", 0.6593, 0.1868, 0.9351], ["Sc", 0.6829, 0.6438, 0.7088], ["O", 0.3317, 0.6758, 0.9596], ["O", 0.2827, 0.8178, 0.7889], ["Sc", 0.6578, 0.176, 0.6658], ["O", 0.842, 0.3506, 0.9111], ["N", 0.2671, 0.0212, 0.8105], ["Sc", 0.0708, 0.4751, 0.7162], ["O", 0.141, 0.5169, 0.9042], ["N", 0.0387, 0.4865, 0.637], ["Sc", 0.1232, 0.2831, 0.7573], ["N", 0.9781, 0.1753, 0.9116], ["O", 0.9501, 0.325, 0.6834], ["N", 0.3316, 0.8091, 0.6955], ["N", 0.8334, 0.7696, 0.8691], ["Sc", 0.3334, 0.9937, 0.6699], ["O", 0.1493, 0.2716, 0.7979], ["O", 0.4287, 0.9395, 0.8463], ["O", 0.9751, 0.9906, 0.9611], ["Sc", 0.0027, 0.8394, 0.9427], ["Sc", 0.8371, 0.0277, 0.9387], ["Sc", 0.4758, 0.3253, 0.9284], ["Sc", 0.3441, 0.0058, 0.9372], ["Sc", 0.4972, 0.8213, 0.9373], ["O", 0.2312, 0.517, 0.689], ["Sc", 0.45, 0.0978, 0.7362], ["O", 0.8396, 0.6771, 0.9623], ["O", 0.5049, 0.0089, 0.96], ["Si", 0.893, 0.8447, 0.7712], ["Sc", 0.3481, 0.3973, 0.6728], ["Si", 0.1926, 0.9001, 0.7832], ["Si", 0.9085, 0.1802, 0.7029], ["Sc", 0.8549, 0.1723, 0.8784], ["O", 0.4245, 0.6148, 0.808], ["O", 0.4219, 0.3672, 0.8182], ["N", 0.26, 0.2405, 0.7376], ["O", 0.1744, 0.8248, 0.6423], ["Sc", 0.5921, 0.6914, 0.7777], ["O", 0.2583, 0.1635, 0.669], ["O", 0.8414, 0.1983, 0.6382], ["N", 0.012, 0.7957, 0.7849], ["Sc", 0.4003, 0.6446, 0.7165], ["O", 0.7471, 0.0718, 0.6922], ["O", 0.7097, 0.0025, 0.8544], ["Sc", 0.5333, 0.9025, 0.8785]]}, "structure_after_r2scan": {"lattice_angstrom": [[9.567, 5.524, 0.0], [-9.567, 5.524, 0.0], [0.0, 0.0, 46.7]], "sites_fractional": [["Ga", 0.003, 0.4963, 0.5991], ["Ga", 0.1655, 0.8279, 0.6016], ["Ga", 0.9959, 0.988, 0.6033], ["Ga", 0.1626, 0.3247, 0.6023], ["Ga", 0.3385, 0.6655, 0.5995], ["Ga", 0.3357, 0.166, 0.5942], ["Ga", 0.5005, 0.4973, 0.6051], ["Ga", 0.6682, 0.8331, 0.6011], ["Ga", 0.5014, 0.998, 0.6038], ["Ga", 0.6708, 0.3314, 0.6005], ["Ga", 0.8297, 0.6588, 0.6009], ["Ga", 0.8324, 0.1629, 0.5985], ["N", 0.1714, 0.6673, 0.5865], ["N", 0.3333, 0.9963, 0.588], ["N", 0.1647, 0.1594, 0.5877], ["N", 0.3322, 0.4922, 0.5888], ["N", 0.5029, 0.8355, 0.5868], ["N", 0.5034, 0.3329, 0.5871], ["N", 0.6626, 0.6634, 0.5876], ["N", 0.8366, 0.9975, 0.587], ["N", 0.6642, 0.1627, 0.5871], ["N", 0.8348, 0.4946, 0.586], ["N", 0.9994, 0.8266, 0.5873], ["N", 0.0016, 0.3266, 0.5853], ["Ga", 0.1674, 0.667, 0.5452], ["Ga", 0.3335, 0.9975, 0.5452], ["Ga", 0.1642, 0.1657, 0.5452], ["Ga", 0.3335, 0.4984, 0.5463], ["Ga", 0.501, 0.8343, 0.5455], ["Ga", 0.5024, 0.3358, 0.545], ["Ga", 0.6657, 0.6663, 0.5461], ["Ga", 0.8338, 0.9993, 0.5455], ["Ga", 0.6659, 0.1661, 0.5455], ["Ga", 0.8338, 0.4997, 0.545], ["Ga", 0.9997, 0.8323, 0.5458], ["Ga", 0.0005, 0.3327, 0.5447], ["N", 0.0, 0.5, 0.5315], ["N", 0.1667, 0.8333, 0.5315], ["N", 0.0, 0.0, 0.5315], ["N", 0.1667, 0.3333, 0.5315], ["N", 0.3333, 0.6667, 0.5315], ["N", 0.3333, 0.1667, 0.5315], ["N", 0.5, 0.5, 0.5315], ["N", 0.6667, 0.8333, 0.5315], ["N", 0.5, 0.0, 0.5315], ["N", 0.6667, 0.3333, 0.5315], ["N", 0.8333, 0.6667, 0.5315], ["N", 0.8333, 0.1667, 0.5315], ["Ga", 0.0, 0.5, 0.4896], ["Ga", 0.1667, 0.8333, 0.4896], ["Ga", 0.0, 0.0, 0.4896], ["Ga", 0.1667, 0.3333, 0.4896], ["Ga", 0.3333, 0.6667, 0.4896], ["Ga", 0.3333, 0.1667, 0.4896], ["Ga", 0.5, 0.5, 0.4896], ["Ga", 0.6667, 0.8333, 0.4896], ["Ga", 0.5, 0.0, 0.4896], ["Ga", 0.6667, 0.3333, 0.4896], ["Ga", 0.8333, 0.6667, 0.4896], ["Ga", 0.8333, 0.1667, 0.4896], ["N", 0.1667, 0.6667, 0.4759], ["N", 0.3333, 1.0, 0.4759], ["N", 0.1667, 0.1667, 0.4759], ["N", 0.3333, 0.5, 0.4759], ["N", 0.5, 0.8333, 0.4759], ["N", 0.5, 0.3333, 0.4759], ["N", 0.6667, 0.6667, 0.4759], ["N", 0.8333, 1.0, 0.4759], ["N", 0.6667, 0.1667, 0.4759], ["N", 0.8333, 0.5, 0.4759], ["N", 0.0, 0.8333, 0.4759], ["N", 1.0, 0.3333, 0.4759], ["Ga", 0.1667, 0.6667, 0.434], ["Ga", 0.3333, 1.0, 0.434], ["Ga", 0.1667, 0.1667, 0.434], ["Ga", 0.3333, 0.5, 0.434], ["Ga", 0.5, 0.8333, 0.434], ["Ga", 0.5, 0.3333, 0.434], ["Ga", 0.6667, 0.6667, 0.434], ["Ga", 0.8333, 1.0, 0.434], ["Ga", 0.6667, 0.1667, 0.434], ["Ga", 0.8333, 0.5, 0.434], ["Ga", 0.0, 0.8333, 0.434], ["Ga", 1.0, 0.3333, 0.434], ["N", 0.0, 0.5, 0.4203], ["N", 0.1667, 0.8333, 0.4203], ["N", 0.0, 0.0, 0.4203], ["N", 0.1667, 0.3333, 0.4203], ["N", 0.3333, 0.6667, 0.4203], ["N", 0.3333, 0.1667, 0.4203], ["N", 0.5, 0.5, 0.4203], ["N", 0.6667, 0.8333, 0.4203], ["N", 0.5, 0.0, 0.4203], ["N", 0.6667, 0.3333, 0.4203], ["N", 0.8333, 0.6667, 0.4203], ["N", 0.8333, 0.1667, 0.4203], ["Ga", 0.0, 0.5, 0.3783], ["Ga", 0.1667, 0.8333, 0.3783], ["Ga", 0.0, 0.0, 0.3783], ["Ga", 0.1667, 0.3333, 0.3783], ["Ga", 0.3333, 0.6667, 0.3783], ["Ga", 0.3333, 0.1667, 0.3783], ["Ga", 0.5, 0.5, 0.3783], ["Ga", 0.6667, 0.8333, 0.3783], ["Ga", 0.5, 0.0, 0.3783], ["Ga", 0.6667, 0.3333, 0.3783], ["Ga", 0.8333, 0.6667, 0.3783], ["Ga", 0.8333, 0.1667, 0.3783], ["N", 0.1667, 0.6667, 0.3646], ["N", 0.3333, 1.0, 0.3646], ["N", 0.1667, 0.1667, 0.3646], ["N", 0.3333, 0.5, 0.3646], ["N", 0.5, 0.8333, 0.3646], ["N", 0.5, 0.3333, 0.3646], ["N", 0.6667, 0.6667, 0.3646], ["N", 0.8333, 1.0, 0.3646], ["N", 0.6667, 0.1667, 0.3646], ["N", 0.8333, 0.5, 0.3646], ["N", 0.0, 0.8333, 0.3646], ["N", 1.0, 0.3333, 0.3646], ["H", 0.3333, 1.0, 0.3428], ["H", 0.1667, 0.1667, 0.3428], ["H", 0.3333, 0.5, 0.3428], ["H", 0.5, 0.8333, 0.3428], ["H", 0.6667, 0.6667, 0.3428], ["H", 0.6667, 0.1667, 0.3428], ["H", 0.8333, 0.5, 0.3428], ["H", 0.0, 0.8333, 0.3428], ["H", 1.0, 0.3333, 0.3428], ["Ga", 0.0004, 0.5086, 0.9975], ["Ga", 0.1675, 0.8379, 0.9987], ["Ga", 0.9951, 0.0003, 0.9998], ["Ga", 0.1645, 0.3342, 0.0073], ["Ga", 0.3303, 0.674, 0.9988], ["Ga", 0.3337, 0.1695, 0.9972], ["Ga", 0.5024, 0.5028, 0.0069], ["Ga", 0.6665, 0.8394, 0.9989], ["Ga", 0.5009, 0.0055, 0.9999], ["Ga", 0.6659, 0.3384, 0.9971], ["Ga", 0.8353, 0.6694, 0.0008], ["Ga", 0.8309, 0.1724, 0.0005], ["N", 0.1668, 0.6713, 0.014], ["N", 0.3346, 0.0061, 0.0134], ["N", 0.1661, 0.1674, 0.0131], ["N", 0.3334, 0.5047, 0.0129], ["N", 0.4991, 0.8363, 0.0134], ["N", 0.4968, 0.334, 0.014], ["N", 0.667, 0.6724, 0.0136], ["N", 0.8318, 0.0051, 0.0139], ["N", 0.666, 0.1721, 0.0137], ["N", 0.8319, 0.5016, 0.0139], ["N", 0.0005, 0.838, 0.0142], ["N", 0.9998, 0.3383, 0.0139], ["Ga", 0.166, 0.6675, 0.055], ["Ga", 0.3333, 0.0, 0.0548], ["Ga", 0.1669, 0.1641, 0.0557], ["Ga", 0.3336, 0.5026, 0.0568], ["Ga", 0.5001, 0.8345, 0.055], ["Ga", 0.5, 0.3308, 0.0558], ["Ga", 0.6694, 0.6698, 0.0561], ["Ga", 0.8332, 0.0008, 0.0553], ["Ga", 0.666, 0.1673, 0.0552], ["Ga", 0.8331, 0.4996, 0.055], ["Ga", 0.001, 0.8338, 0.0554], ["Ga", 0.9974, 0.3343, 0.0561], ["N", 0.0, 0.5, 0.0693], ["N", 0.1667, 0.8333, 0.0693], ["N", 0.0, 0.0, 0.0693], ["N", 0.1667, 0.3333, 0.0693], ["N", 0.3333, 0.6667, 0.0693], ["N", 0.3333, 0.1667, 0.0693], ["N", 0.5, 0.5, 0.0693], ["N", 0.6667, 0.8333, 0.0693], ["N", 0.5, 0.0, 0.0693], ["N", 0.6667, 0.3333, 0.0693], ["N", 0.8333, 0.6667, 0.0693], ["N", 0.8333, 0.1667, 0.0693], ["Ga", 0.0, 0.5, 0.1112], ["Ga", 0.1667, 0.8333, 0.1112], ["Ga", 0.0, 0.0, 0.1112], ["Ga", 0.1667, 0.3333, 0.1112], ["Ga", 0.3333, 0.6667, 0.1112], ["Ga", 0.3333, 0.1667, 0.1112], ["Ga", 0.5, 0.5, 0.1112], ["Ga", 0.6667, 0.8333, 0.1112], ["Ga", 0.5, 0.0, 0.1112], ["Ga", 0.6667, 0.3333, 0.1112], ["Ga", 0.8333, 0.6667, 0.1112], ["Ga", 0.8333, 0.1667, 0.1112], ["N", 0.1667, 0.6667, 0.1249], ["N", 0.3333, 1.0, 0.1249], ["N", 0.1667, 0.1667, 0.1249], ["N", 0.3333, 0.5, 0.1249], ["N", 0.5, 0.8333, 0.1249], ["N", 0.5, 0.3333, 0.1249], ["N", 0.6667, 0.6667, 0.1249], ["N", 0.8333, 1.0, 0.1249], ["N", 0.6667, 0.1667, 0.1249], ["N", 0.8333, 0.5, 0.1249], ["N", 0.0, 0.8333, 0.1249], ["N", 1.0, 0.3333, 0.1249], ["Ga", 0.1667, 0.6667, 0.1668], ["Ga", 0.3333, 1.0, 0.1668], ["Ga", 0.1667, 0.1667, 0.1668], ["Ga", 0.3333, 0.5, 0.1668], ["Ga", 0.5, 0.8333, 0.1668], ["Ga", 0.5, 0.3333, 0.1668], ["Ga", 0.6667, 0.6667, 0.1668], ["Ga", 0.8333, 1.0, 0.1668], ["Ga", 0.6667, 0.1667, 0.1668], ["Ga", 0.8333, 0.5, 0.1668], ["Ga", 0.0, 0.8333, 0.1668], ["Ga", 1.0, 0.3333, 0.1668], ["N", 0.0, 0.5, 0.1805], ["N", 0.1667, 0.8333, 0.1805], ["N", 0.0, 0.0, 0.1805], ["N", 0.1667, 0.3333, 0.1805], ["N", 0.3333, 0.6667, 0.1805], ["N", 0.3333, 0.1667, 0.1805], ["N", 0.5, 0.5, 0.1805], ["N", 0.6667, 0.8333, 0.1805], ["N", 0.5, 0.0, 0.1805], ["N", 0.6667, 0.3333, 0.1805], ["N", 0.8333, 0.6667, 0.1805], ["N", 0.8333, 0.1667, 0.1805], ["Ga", 0.0, 0.5, 0.2225], ["Ga", 0.1667, 0.8333, 0.2225], ["Ga", 0.0, 0.0, 0.2225], ["Ga", 0.1667, 0.3333, 0.2225], ["Ga", 0.3333, 0.6667, 0.2225], ["Ga", 0.3333, 0.1667, 0.2225], ["Ga", 0.5, 0.5, 0.2225], ["Ga", 0.6667, 0.8333, 0.2225], ["Ga", 0.5, 0.0, 0.2225], ["Ga", 0.6667, 0.3333, 0.2225], ["Ga", 0.8333, 0.6667, 0.2225], ["Ga", 0.8333, 0.1667, 0.2225], ["N", 0.1667, 0.6667, 0.2362], ["N", 0.3333, 1.0, 0.2362], ["N", 0.1667, 0.1667, 0.2362], ["N", 0.3333, 0.5, 0.2362], ["N", 0.5, 0.8333, 0.2362], ["N", 0.5, 0.3333, 0.2362], ["N", 0.6667, 0.6667, 0.2362], ["N", 0.8333, 1.0, 0.2362], ["N", 0.6667, 0.1667, 0.2362], ["N", 0.8333, 0.5, 0.2362], ["N", 0.0, 0.8333, 0.2362], ["N", 1.0, 0.3333, 0.2362], ["H", 0.3333, 1.0, 0.258], ["H", 0.1667, 0.1667, 0.258], ["H", 0.3333, 0.5, 0.258], ["H", 0.5, 0.8333, 0.258], ["H", 0.6667, 0.6667, 0.258], ["H", 0.6667, 0.1667, 0.258], ["H", 0.8333, 0.5, 0.258], ["H", 0.0, 0.8333, 0.258], ["H", 1.0, 0.3333, 0.258], ["Sc", 0.1252, 0.1577, 0.8884], ["Sc", 0.9509, 0.5769, 0.7791], ["O", 0.0638, 0.7754, 0.8556], ["O", 0.7894, 0.381, 0.7708], ["O", 0.3091, 0.3505, 0.9073], ["N", 0.9929, 0.9688, 0.6436], ["N", 0.7926, 0.8412, 0.8006], ["O", 0.5035, 0.4888, 0.7664], ["O", 0.492, 0.1699, 0.9125], ["O", 0.0733, 0.9433, 0.9007], ["Sc", 0.7884, 0.3435, 0.8203], ["Sc", 0.2349, 0.189, 0.8233], ["O", 0.5031, 0.5551, 0.858], ["Sc", 0.9965, 0.3531, 0.9333], ["N", 0.9353, 0.2526, 0.7353], ["O", 0.1271, 0.67, 0.741], ["Sc", 0.1686, 0.6804, 0.9355], ["N", 0.1715, 0.8488, 0.9588], ["O", 0.6679, 0.3393, 0.6412], ["O", 0.07, 0.5106, 0.7979], ["Si", 0.9925, 0.3254, 0.6491], ["Sc", 0.3243, 0.5193, 0.8893], ["N", 0.4977, 0.7206, 0.8996], ["N", 0.9751, 0.6744, 0.9094], ["O", 0.5826, 0.228, 0.8137], ["O", 0.0501, 0.6345, 0.6907], ["N", 0.0073, 0.1512, 0.851], ["Sc", 0.7712, 0.1987, 0.7639], ["O", 0.9794, 0.9959, 0.7547], ["O", 0.6671, 0.855, 0.9601], ["N", 0.0087, 0.513, 0.9583], ["Sc", 0.5947, 0.3891, 0.7893], ["O", 0.8602, 0.7948, 0.6929], ["O", 0.5612, 0.0637, 0.7654], ["O", 0.7642, 0.7229, 0.7508], ["O", 0.4959, 0.1257, 0.6952], ["O", 0.2463, 0.9794, 0.7524], ["Sc", 0.2541, 0.9577, 0.8548], ["N", 0.1221, 0.2799, 0.6438], ["N", 0.5082, 0.4675, 0.6449], ["Si", 0.175, 0.7626, 0.7106], ["Sc", 0.9748, 0.7627, 0.664], ["O", 0.3362, 0.1785, 0.9582], ["O", 0.2113, 0.4855, 0.7466], ["N", 0.458, 0.4844, 0.7111], ["O", 0.675, 0.8664, 0.6398], ["Sc", 0.0566, 0.3424, 0.8264], ["O", 0.6697, 0.024, 0.9119], ["O", 0.8354, 0.1869, 0.9607], ["Sc", 0.8092, 0.9183, 0.6729], ["O", 0.8448, 0.1926, 0.8027], ["O", 0.2622, 0.1356, 0.8626], ["N", 0.7865, 0.5328, 0.8116], ["Sc", 0.1914, 0.6412, 0.6593], ["N", 0.0018, 0.1034, 0.6923], ["Si", 0.4247, 0.3737, 0.739], ["Si", 0.977, 0.788, 0.8839], ["N", 0.5, 0.0126, 0.6444], ["Sc", 0.9768, 0.5135, 0.8823], ["Sc", 0.8083, 0.5158, 0.9372], ["Sc", 0.4601, 0.0236, 0.8069], ["O", 0.3682, 0.6878, 0.6387], ["O", 0.515, 0.2924, 0.7477], ["Sc", 0.5097, 0.8373, 0.6636], ["O", 0.4602, 0.7284, 0.7555], ["O", 0.1536, 0.8959, 0.7009], ["O", 0.6989, 0.4911, 0.6881], ["Sc", 0.1209, 0.0421, 0.7235], ["Si", 0.0937, 0.1239, 0.6606], ["N", 0.9125, 0.3598, 0.8539], ["Sc", 0.2719, 0.6377, 0.7783], ["Si", 0.6709, 0.4865, 0.654], ["N", 0.813, 0.6299, 0.6399], ["O", 0.5897, 0.759, 0.6942], ["Si", 0.4025, 0.4984, 0.8306], ["O", 0.2505, 0.4447, 0.8468], ["N", 0.6482, 0.3426, 0.958], ["Sc", 0.8729, 0.7311, 0.8267], ["Sc", 0.8387, 0.0237, 0.8246], ["O", 0.6405, 0.5079, 0.9142], ["O", 0.351, 0.8609, 0.912], ["Sc", 0.6415, 0.6515, 0.8882], ["Sc", 0.6596, 0.1896, 0.9345], ["Sc", 0.6811, 0.6384, 0.7092], ["O", 0.3324, 0.679, 0.9596], ["O", 0.2799, 0.8199, 0.7894], ["Sc", 0.6554, 0.1751, 0.6662], ["O", 0.8392, 0.3539, 0.9112], ["N", 0.2618, 0.0222, 0.8111], ["Sc", 0.0709, 0.4703, 0.7164], ["O", 0.1395, 0.5198, 0.9041], ["N", 0.0385, 0.4831, 0.6372], ["Sc", 0.1168, 0.2761, 0.7574], ["N", 0.9754, 0.1773, 0.9119], ["O", 0.9488, 0.3202, 0.6835], ["N", 0.3314, 0.8044, 0.6946], ["N", 0.8297, 0.7684, 0.8692], ["Sc", 0.3315, 0.9905, 0.6701], ["O", 0.1378, 0.2629, 0.7981], ["O", 0.422, 0.9422, 0.8472], ["O", 0.9744, 0.992, 0.9608], ["Sc", 0.0023, 0.8416, 0.9419], ["Sc", 0.8348, 0.0294, 0.9386], ["Sc", 0.4725, 0.3267, 0.9275], ["Sc", 0.3455, 0.0089, 0.9372], ["Sc", 0.4983, 0.8241, 0.937], ["O", 0.2303, 0.511, 0.6886], ["Sc", 0.4473, 0.0946, 0.7368], ["O", 0.8405, 0.6796, 0.962], ["O", 0.5057, 0.0117, 0.96], ["Si", 0.8906, 0.8457, 0.7712], ["Sc", 0.3446, 0.3921, 0.6734], ["Si", 0.1893, 0.9013, 0.7838], ["Si", 0.9034, 0.1744, 0.703], ["Sc", 0.8526, 0.1733, 0.8779], ["O", 0.4212, 0.6172, 0.8074], ["O", 0.4193, 0.3717, 0.817], ["N", 0.2562, 0.2397, 0.7368], ["O", 0.1717, 0.8197, 0.6421], ["Sc", 0.5885, 0.6925, 0.7775], ["O", 0.2541, 0.1574, 0.6689], ["O", 0.8388, 0.1966, 0.638], ["N", 0.009, 0.7958, 0.7844], ["Sc", 0.3999, 0.6418, 0.716], ["O", 0.743, 0.0673, 0.6918], ["O", 0.7034, 0.0078, 0.8538], ["Sc", 0.5292, 0.9058, 0.8785]]}, "definitions": "The barrier for holes is the channel's valence edge less the insulator's, and that for electrons is the insulator's conduction edge less the channel's. By our own rule, the glass's valence edge passes over one filled level for every 20 anions, which in oxides usually puts it 0.2 to 0.7 eV under the highest, and with nitrogen can put it further. Its conduction edge passes over up to as many empty levels that are spread over fewer than ten atoms.", "run_times": ["r²SCAN and HSE06 on the channel's crystal (4 atoms): 11 s on 16 vCPUs (Intel Xeon).", "melt, quench and vibrations of the glass with PET-MAD, 6 runs (110 atoms): 1,286 to 1,954 s each on 4 vCPUs (AMD EPYC, Intel Xeon).", "r²SCAN relaxation of the glass in the DFT code, 6 runs (110 atoms): 197 to 553 s each on 16 vCPUs (Intel Xeon).", "levels of the glass in the DFT code, once with HSE06 and twice with dielectric-dependent PBE0, 6 runs (110 atoms): 325 to 717 s each on 16 vCPUs (Intel Xeon).", "melt and quench of the insulator on the channel with PET-MAD, 10 runs (295 atoms): 1,172 to 1,788 s each on 16 vCPUs (AMD EPYC).", "r²SCAN relaxation of the stack in the DFT code, 10 runs (385 atoms): 402 to 968 s each on 16 vCPUs (Intel Xeon)."]}